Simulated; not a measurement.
{"formula": "ZrIrGa4", "space_group": "Cmcm", "property": "orbital make-up of the electronic states", "method": {"name": "r²SCAN, with Löwdin's projections of the states", "program": "our DFT code", "known_error": "In our tests on 61 crystals, our DFT code and VASP agreed within 0.05 eV on a centre and 1 point on a share nine times in ten, but another choice of orbitals often changes a share by 10 to 60% of itself, and typically moves a centre by 0.1 eV, or by 0.3 for an early metal's d and 0.7 for a metal's p."}, "notes": ["Our DFT code projects the states on free atoms' orbitals, made orthogonal by Löwdin's method, and our own script averages over energy, so counts and shares are approximate.", "A shell's centre is the mean energy of the middle 80% of its filled states, over all its element's atoms, and its marks are the means around their 10% and 90% points. Its count includes its share of the bonds, so a formally empty shell has one too.", "Energies are from the Fermi level, and states are counted down to −12 eV, or −17 for Zr 4d, Ga 4s and Ga 4p. A shell may have gaps between its marks, so its centre is a mean and needn't be a level. Weight in a distant band can pull a mark far out, and the centre too.", "Densities of states are of both spins, and are converged to about 5%, except beside narrow peaks and in dips. Those at the Fermi level are averaged over about 0.1 eV, so beside a steep edge they take in its tail.", "The rest of the states lies in shells that aren't named, such as most elements' outer s, or in no orbital, as between the atoms. Most metals' empty p shells aren't projected on, so their neighbours' counts and shares take in part of that weight.", "These states are calculated without spin–orbit coupling, which would split Ir 5d."], "structure": {"cell": {"a": 4.109, "b": 14.941, "c": 6.601}, "sites": [["Zr", "4c", 0, 0.3735, 0.25], ["Ir", "4c", 0, 0.7195, 0.25], ["Ga", "4a", 0, 0, 0], ["Ga", "4c", 0, 0.5563, 0.25], ["Ga", "8f", 0, 0.1771, 0.0455]], "relaxed_in": "r²SCAN", "starting_structure": "a calculated one from the Alexandria database"}, "values": {"filled_shells": {"Zr 4d": {"electrons_per_atom": 3.0, "centre_eV": -2.51, "lower_mark_eV": -6.6, "upper_mark_eV": -0.4}, "Ir 5d": {"electrons_per_atom": 8.1, "centre_eV": -3.35, "lower_mark_eV": -5.6, "upper_mark_eV": -1.5}, "Ga 4s": {"electrons_per_atom": 1.0, "centre_eV": -6.97, "lower_mark_eV": -10.4, "upper_mark_eV": -2.6}, "Ga 4p": {"electrons_per_atom": 2.1, "centre_eV": -4.11, "lower_mark_eV": -8.8, "upper_mark_eV": -1.0}}, "states_at_the_fermi_level_per_eV_per_atom": 0.32, "mean_states_per_eV_per_atom_in_ranges_from_the_fermi_level": {"−1.5 to 0 eV": 0.4, "−0.3 to 0 eV": 0.35, "0 to 0.3 eV": 0.27, "0 to 1.5 eV": 0.47}, "shares_at_the_fermi_level_percent": {"Zr 4d": 38, "Ga 4p": 35, "Ir 5d": 15, "Ga 4s": 7, "the rest": 5}, "states_at_the_fermi_level_per_eV_per_atom_of_its_element": {"Zr 4d": 0.73, "Ir 5d": 0.29, "Ga 4s": 0.033, "Ga 4p": 0.16}}, "ground_state": {"method": "r²SCAN", "program": "our DFT code", "energy_above_hull_meV_per_atom": 107, "magnetic_order": "none"}, "notes_on_the_results": {"notes": ["Within 1.5 eV of the Fermi level the density of states, per eV and atom and averaged over about 0.1 eV, is highest (0.71) at +1.30 eV. Within 1.5 eV of the Fermi level it is lowest (0.25) at +0.35 eV."]}, "run_times": {"this_property": ["Our DFT code, r²SCAN single point with density of states (12 atoms, 486 k-points, 2,890-point k-mesh for the density of states): 43 s on 16 vCPUs (AMD EPYC)."]}}